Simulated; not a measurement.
{"formula": "Ca3WO6", "space_group": "R-3", "property": "point defect", "of": {"defect": "Ca vacancy"}, "method": {"name": "r²SCAN supercell at one k-point, searched from several starting structures in PBEsol, corrected for its size, and set against HSE06's band edges", "program": "VASP 6.6.1, with our DFT code for the band edges and the permittivity, and pydefect 0.10.1 for the correction", "known_error": "This sort of defect wasn't checked systematically, but donors' levels deeper than 0.1 eV were 0.4 eV from measured ones on average, and anion vacancies' 0.6 eV, and localised holes were up to 0.8 eV too deep; formation energies were 0.5 eV off for Schottky and Frenkel pairs, nearly all in halides, and a like calculation of neutral oxygen vacancies was 0.8 eV off."}, "notes": ["Charges from +4 to −2 were calculated, in a supercell of 80 atoms whose images lie 11.0 Å apart. There, at one mean-value k-point, away from Γ, VASP relaxed 56 defect structures with PBEsol, and then, with r²SCAN, the best at each charge that the defect held. A relaxation stops, often at its first step in the second functional, once it is predicted to gain under 4 meV more in the first or 8 meV in the second, and that gain is counted. One that runs out of steps may have up to 50 meV left. The size correction (after Kumagai and Oba) uses a static permittivity of 12.3 to 14.2 by axis.", "At a charge of 0 or above, the vacancy's holes can bond the anions around it in many ways. So further starting structures brought those anions together, or moved one towards the empty site. The most promising new structures, if any, were also relaxed in r²SCAN, and count where it finds them clearly lower. A still lower one isn't ruled out.", "The remaining notes are on the crystal's structure and ground state.", "In a wide-gap oxide of Ti, V, Nb, Ta, Mo or W, the gap in r²SCAN is typically 0 to 15% below the measured edge of absorption, by our tests."], "caution": "Some of these results are doubtful; see the notes after them.", "values": {"host_band_gap_eV": 4.88, "stable_charges": null, "transition_levels": [{"charges": "+3/+2", "above_valence_band_eV": null, "below_conduction_band_eV": null}, {"charges": "+2/+1", "above_valence_band_eV": null, "below_conduction_band_eV": null}, {"charges": "+1/0", "above_valence_band_eV": null, "below_conduction_band_eV": null}, {"charges": "0/-1", "above_valence_band_eV": null, "below_conduction_band_eV": null}, {"charges": "-1/-2", "above_valence_band_eV": 1.94, "below_conduction_band_eV": 2.94, "kind": "hole localised at the defect"}], "formation_energy_with_fermi_level_at_valence_band_top_eV": {"+4": null, "+3": null, "+2": null, "+1": null, "0": null, "-1": 4.93, "-2": 6.87}, "formation_energy_with_fermi_level_in_mid_gap_eV": 2.0, "growth_for_these_energies": {"favours_the_defect": "most", "chemical_potentials_from_elements_at_0_K_eV": {"Ca": -5.61}, "in_equilibrium_with": ["O₂ gas at 1000 K and 1 bar", "solid CaWO₄ from the Materials Project"]}, "opposite_growth": {"chemical_potentials_from_elements_at_0_K_eV": {"Ca": -2.65}, "in_equilibrium_with": ["elemental W", "solid CaO from the Materials Project"], "adds_to_formation_energy_eV": 2.96}, "unpaired_electrons": {"+3": 1, "+2": 0, "+1": 1, "0": 0, "-1": 1, "-2": 0}, "capture_of_a_carrier": {"charge_before": -1, "captures": "electron", "zero_phonon_line_eV": 2.94, "relaxation_energy_eV": 1.45, "mean_phonon_energy_meV": 55, "huang_rhys_factor": 26.5, "classical_barrier_to_nonradiative_capture_eV": 0.38, "emission_peak_if_radiative_eV": 1.49, "emission_width_at_300_K_eV": 0.75}}, "structure": {"cell": {"a": 9.358, "c": 10.968}, "sites": [["Ca", "18f", 0.0415, 0.2697, 0.2057], ["W", "3a", 0, 0, 0], ["W", "3b", 0, 0, 0.5], ["O", "18f", 0.0261, 0.1773, 0.896], ["O", "18f", 0.0275, 0.1852, 0.4039]], "relaxed_in": "r²SCAN", "starting_structure": "a calculated one from the Alexandria database"}, "ground_state": {"method": "r²SCAN", "program": "our DFT code", "energy_above_hull_meV_per_atom": 0, "magnetic_order": "none"}, "notes_on_the_results": {"notes": ["Aligned by the mean electrostatic potential, HSE06's valence-band top lies 0.71 eV below r²SCAN's, and its conduction-band bottom 0.45 eV above r²SCAN's, whose gap is 3.71 eV with the supercell's settings. These values leave out spin–orbit coupling, which narrows the ground state's gap by 0.07 eV. Unless it is said below, a deep level stays put while those edges move, so its depth changes by that edge's shift.", "At the level (−1/−2) the hole is localised on a pair of O that were 2.69 Å apart. Its energy is taken from the orbital that it empties, in the distorted cell with that orbital filled, since r²SCAN would spread it out, and moves with the valence-band top from r²SCAN to HSE06.", "At a charge of −2, its 6 nearest O (at first 2.29 to 2.44 Å away) move by 0.1 to 0.3 Å outwards. At a charge of +1, with one unpaired electron and 93% of the atoms' spin on two O, one O atom nearby moves 1.7 Å, and then has 1 O at 1.36 Å. At a charge of +2, one O atom nearby moves 2.3 Å, into the empty site, and then has 2 O at 1.47 to 1.51 Å. At a charge of +3, with one unpaired electron and 92% of the atoms' spin on three O, one O atom nearby moves 2.3 Å, into the empty site, and then has 2 O at 1.34 to 1.38 Å. At a charge of −1 the defect has the localised hole. It is shared by two O, which close from 2.69 to 2.32 Å and hold 61% and 28% of its orbital.", "At a charge of +4 it or the atoms near it can rearrange, but the best such structure that was found didn't come out stable: one O atom nearby moves 2.9 Å, into the empty site, and then has 1 O at 1.37 Å, while one other O atom moves 2.1 Å, and 4 atoms have between them formed 2 O–O bonds of 1.37 Å.", "At a charge of −1 the defect can capture an electron from the conduction-band bottom, which frees 2.94 eV. The atoms then move, by 3.1 amu^½ Å in mass-weighted distance, and give 1.45 eV to phonons, so the emission peaks at 1.49 eV. Of that relaxation, 0.40 eV is the correction for the cell's size, mostly for the ions' polarisation beyond it. The motion and its forces are only those within the cell. By the forces that set off that motion, the phonons' mean energy is 55 meV, and so the Huang–Rhys factor is 27. That makes the band 0.66 eV wide at half its height in the cold, and 0.75 eV at 300 K. The two states' parabolas cross 0.38 eV up, which is the classical barrier to capture without light. Any error in HSE06's gap passes into these energies. Stiff modes rule the phonons' mean energy, so the Huang–Rhys factor is a lower bound. The electron is taken from its band's edge, though by this method it first traps itself in this crystal, by 0.63 eV, which would lower the zero-phonon line by as much. In our tests in GaN, this method's emission peaks were 0.15 to 0.9 eV too low.", "Where this defect's charge is +4, +2 or +1, an atom has left its site, or a carrier lies some way off, so the defect has no clear centre. The size correction's point charge is then put at whichever of several places, among the defect's parts, makes the correction largest. One point charge describes so extended a defect only roughly, so those energies and their levels are less sure.", "The closed shell at a charge of 0 came out unstable beside a stable open one, from whose structure it wasn't started. So a lower form or spin of it may have been missed, and its energy and levels aren't settled. With the Fermi level at the valence-band top, W on Ca's site and a distant vacancy of W together cost 1.6 eV less, so there this vacancy may turn into such a pair. By this method a hole also traps itself in the perfect crystal, by 0.87 eV, so no more than the rest of its depth binds it to the defect.", "These numbers aren't settled, and are only for information. The charges that came out stable are +3, +2, +1, −1 and −2. With the Fermi level at the valence-band top, the formation energy came out at 4.41 eV at a charge of 0.", "O₂ is taken as no richer than at 1000 K and 1 bar, and all else is at 0 K. With the Fermi level less than 1.44 eV below the conduction-band bottom its energy is below zero, so it would form until it had pushed the Fermi level back.", "By this method, the last hole at a charge of +3 and +2 is bound hardly more deeply, if at all, than one that traps itself in the perfect crystal, which gains 0.87 eV with its self-interaction avoided. So it may belong or pass to the host, and those charges may not be stable. The charge +2 is stable by only 0.04 eV, which is within this method's error, so it may not be stable at all. Its structure at a charge of 0 isn't described here, and may differ by bonds that are broken or made. Only the nearest neighbours are listed, so longer bonds may be left out. In such a compound of W, HSE06's gap may be too wide as well as too narrow, and the levels' depths err with it. The edges' error also passes into the formation energies of charged states, and of those with a shallow or localised carrier.", "At one or more charges, the potentials at the distant atoms, on which the correction for the supercell's size is aligned, disagree among themselves. So that correction is unusually uncertain there, and the values that it's likeliest to spoil aren't given."]}, "run_times": {"this_property": ["Our DFT code, r²SCAN single point (20 atoms, 54 k-points): 12 s on 4 vCPUs (AMD EPYC).", "Our DFT code, HSE06 single point with band energies (20 atoms, 3×3×3 k-mesh, bands at 2 k-points): 48 s on 16 vCPUs (AMD EPYC).", "Our DFT code, r²SCAN single point with band energies (20 atoms, 81 k-points, bands at 4 k-points): 12 s on 4 vCPUs (AMD EPYC).", "Our DFT code, r²SCAN DFPT Γ-point phonons, permittivity and Born charges with their ground state (20 atoms, 54 k-points, further k-points of its own for the field's response): 42 s on 16 vCPUs (AMD EPYC).", "pydefect, finite-size charge corrections, 58 runs: 2 to 4 s each on 4 vCPUs, summing to 2.3 min.", "Its runs, timed or not, include those on the perfect crystal, and any on an element, but not those behind its hull of competing phases."]}}